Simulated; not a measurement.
{"material": "amorphous Sc₂O₃", "defect": "C in place of Sc", "method": "These results are calculated by density functional theory, in the hybrid HSE06 unless a key names another functional. The film is modelled by 6 periodic cells, with no surface, which were chosen from 11 for a low energy and a wide gap. First the learned potential PET-MAD-S 1.6 quenched them from the melt at about 300 K/ps, with springs to keep hot anions from pairing. r²SCAN then aged each by keeping whichever of over 100 local disturbances lowered it, and r²SCAN+rVV10 relaxed it to zero stress. Plain r²SCAN then relaxed its atoms once more. Each site is a random Sc atom of a cell. The film only relaxes about the defect, and isn't melted or annealed with it, so an impurity that was there during growth may be bonded otherwise. Our plane-wave PAW DFT code relaxed each charge at fixed volume and spin, first in r²SCAN (500 eV) from distorted starts and from the neighbouring charges' structures, and then in HSE06 (450 eV) from the best of those, at Γ. Spin–orbit coupling and zero-point motion are left out. Charged cells have Kumagai and Oba's correction, and vertical levels that of Gake et al., both in our own code, with the film's dielectric constants from perturbation theory in r²SCAN, at Γ in one to three of its cells.", "known_error": "In our tests, mostly on vacancies, H and main-group guests in oxides and nitrides, a site's thermodynamic level in HSE06 moved by 0.05 eV in VASP at the same structures (root mean square), by 0.2 in a cell four times as large, and by 0.2 with 60% more starts, which moved a mean of six sites by 0.1. Most hardly moved, and a few by 1 eV or more. Those starts moved HSE06's vertical levels by 0.4 eV, and formation energies in both HSE06 and r²SCAN by 0.2, apart from two sites in Si₃N₄. Where we compared them, HSE06's gaps of such cells lay from about 1.5 eV under measured ones (SiO₂ and AlN) to about 1 over (Nb₂O₅), so whether a level near an edge is in a real film's gap isn't settled.", "check_against_measurements": "In HSE06, eleven vertical levels in amorphous oxides were 0.9 eV from measured absorption, photoemission and detrapping energies (root mean square), which misses our bar of 0.6, though an absorption also has the attraction that these leave out. The error in a change was 1.2 eV, against 2.1 for predicting none. HSE06's thermodynamic levels in two silicate glasses failed against redox potentials in melts: under 80% of pairs were in order, and changes were worse than predicting none. A melt compensates each charge and these cells don't, and the errors follow the defect's charge, by about 1 eV for each unit.", "definitions": "A level is the Fermi level at which two relaxed charges are equal in energy, whatever barrier lies between them. A vertical level keeps the atoms of its first charge, and has no attraction between electron and hole. Each method's edges are its own highest filled and lowest empty levels of the same cell with nothing added. They can be tail states, and they and the film's own traps can lie on the miscoordinated atoms that a fast quench leaves. U is the level at which a charge gains an electron less that at which it loses one. It is given only at sites where every carrier is on or beside the defect, and the spin on the C changes in both steps with no bond between anions made or broken, so its mean needn't be the difference of the mean levels. A carrier counts as spread if under about half of it lies in a sphere of 15 atoms' volume. So small a cell can't hold a shallow, hydrogen-like state. A state with no unpaired electron is spin-restricted. Each method has its own state of each charge, which is the lowest that it found, except that one with a spread carrier has to be 0.7 eV lower to count, and one with a carrier trapped elsewhere 0.5 eV. Charges that weren't tried can be lower, as the film itself can trap further carriers. A bond is any contact within 0.45 Å of the covalent radii's sum that no third atom bridges at over 80°. Formation energies have the Fermi level at the method's own valence edge, and exchange atoms with graphite and hcp Sc. They leave out what the glass itself gained, where undoing the defect shows a gain. If the C held all the change, its formal valence would be the charge plus 3. An atom's spin or share is that in its Voronoi cell.", "charges_tried": ["+1", "0", "−1"], "site": "1 of 6", "place_angstrom": [2.63, 2.05, 4.07], "bonds_of_the_Sc_that_was_there_in_r2scan": "O at 1.98, O at 2.02, O at 2.09, O at 2.17, O at 2.18, O at 2.32 Å", "the_host_cells_atoms_by_number_of_bonds_in_r2scan": {"O": {"3": 4, "4": 51, "5": 8}, "Sc": {"5": 5, "6": 28, "7": 9}}, "structure_before_relaxing_made_from_the_r2scan_host": {"lattice_angstrom": [[10.587, -0.174, -0.213], [-0.176, 10.63, -0.289], [-0.214, -0.291, 10.99]], "positions_angstrom": {"O1": [7.48, 3.01, 3.2], "O2": [3.32, 0.96, 7.5], "O3": [-0.55, 3.0, 2.89], "O4": [5.88, 6.0, 7.72], "O5": [9.11, 4.94, 4.16], "O6": [10.63, 7.21, -0.68], "O7": [1.96, 3.74, 3.18], "O8": [6.01, 0.62, 4.4], "O9": [0.87, 6.06, 4.44], "O10": [5.99, 0.37, 7.21], "O11": [0.23, 1.88, 7.98], "O12": [7.01, 1.21, 1.12], "O13": [8.42, 7.66, 8.18], "O14": [2.43, 4.16, 0.59], "O15": [3.97, 6.04, 3.98], "O16": [9.09, 2.67, 5.72], "O17": [1.48, 0.94, 2.59], "O18": [4.4, 0.67, 1.98], "O19": [3.49, 9.2, 10.51], "O20": [4.55, 3.31, 3.71], "O21": [0.5, -0.66, 5.64], "O22": [2.6, 6.56, 9.96], "O23": [5.33, 4.01, 9.64], "O24": [2.89, 8.97, 2.22], "O25": [9.31, 7.38, 5.75], "O26": [5.19, 6.77, 10.14], "O27": [-0.22, 4.79, 1.1], "O28": [3.44, 3.02, 5.84], "O29": [7.9, 5.2, 9.62], "O30": [2.44, 8.06, 5.37], "O31": [6.29, 8.31, 6.71], "O32": [7.9, 6.44, 2.11], "O33": [9.21, 9.9, 1.28], "O34": [9.3, -0.58, 9.27], "O35": [10.46, 4.31, 9.16], "O36": [2.51, 6.45, 1.64], "O37": [7.63, 8.29, 3.86], "O38": [5.74, 8.94, 1.67], "O39": [5.2, 6.13, 1.6], "O40": [1.0, 9.9, 7.99], "O41": [2.87, 3.74, 8.76], "O42": [10.04, 1.95, 0.08], "O43": [3.47, 8.77, 7.67], "O44": [2.17, 1.66, -0.06], "O45": [3.41, 0.31, 4.92], "O46": [8.41, 10.31, 6.4], "O47": [7.67, 4.02, 0.64], "O48": [0.85, 4.42, 6.59], "O49": [7.68, 2.36, 9.05], "O50": [4.76, 1.13, 10.14], "O51": [6.19, 9.74, 9.3], "O52": [3.43, 5.86, 6.79], "O53": [4.94, 3.3, 1.1], "O54": [5.1, 8.5, 4.46], "O55": [0.17, 8.19, 3.0], "O56": [0.59, 7.31, 7.88], "O57": [0.76, 9.56, 10.6], "O58": [7.57, 7.7, 10.86], "O59": [9.23, 0.4, 3.84], "O60": [1.06, 2.11, 5.28], "O61": [6.05, 3.31, 6.33], "O62": [6.46, 5.66, 4.92], "O63": [8.41, 4.9, 7.05], "Sc64": [0.43, 0.69, 9.72], "Sc65": [6.79, 9.69, 5.19], "Sc66": [2.12, 2.69, 7.25], "Sc67": [1.84, 8.38, 9.21], "Sc68": [9.62, 8.96, -0.51], "Sc69": [0.35, 4.0, 4.53], "Sc70": [4.34, 7.64, 6.19], "Sc71": [6.87, 6.0, 0.25], "Sc72": [2.42, 10.6, 0.84], "Sc73": [9.07, 3.46, 10.37], "Sc74": [7.63, 3.8, 5.05], "Sc75": [2.07, 7.37, 3.38], "Sc76": [7.68, 0.33, 8.44], "Sc77": [1.48, 6.38, 6.34], "Sc78": [4.59, -0.18, 8.61], "Sc79": [3.7, 4.7, 2.22], "Sc80": [9.48, 6.92, 3.88], "Sc81": [7.75, 8.57, 1.82], "Sc82": [3.38, 2.72, 10.42], "Sc83": [9.91, 3.48, 7.35], "Sc84": [4.92, 1.54, 5.99], "Sc85": [3.99, 7.6, 0.64], "Sc86": [4.37, 9.93, 3.23], "Sc87": [5.88, 6.88, 3.39], "Sc88": [9.96, 0.89, 5.66], "Sc89": [6.76, 4.19, 8.17], "Sc90": [5.75, 2.14, 2.66], "Sc91": [8.86, 1.32, 2.06], "Sc92": [9.84, 8.84, 7.05], "Sc93": [1.0, 2.92, 1.47], "Sc94": [9.56, 6.1, 8.72], "Sc95": [1.3, 5.83, 0.1], "Sc96": [4.56, 4.62, 5.35], "Sc97": [8.75, 4.43, 2.25], "Sc98": [5.46, 10.43, 0.2], "Sc99": [2.15, 9.95, 6.21], "Sc100": [6.19, 2.47, 10.73], "Sc101": [4.03, 5.48, 8.83], "Sc102": [7.51, 6.69, 6.39], "Sc103": [6.52, 7.75, 8.96], "Sc104": [0.09, 10.14, 3.21], "C105": [2.63, 2.05, 4.07]}}, "gap_in_hse06_ev": 5.59, "gap_in_r2scan_ev": 4.3, "levels": [{"charges": "+1/0", "above_valence_edge_in_hse06_ev": 4.78, "below_conduction_edge_in_hse06_ev": 0.81, "above_valence_edge_in_r2scan_ev": 3.82}, {"charges": "0/−1", "above_valence_edge_in_hse06_ev": 3.65, "below_conduction_edge_in_hse06_ev": 1.94, "above_valence_edge_in_r2scan_ev": 2.89}, {"charges": "+1/−1", "above_valence_edge_in_hse06_ev": 4.21, "below_conduction_edge_in_hse06_ev": 1.38, "above_valence_edge_in_r2scan_ev": 3.36}], "vertical_levels": [{"from_charge": "0", "to_charge": "+1", "above_valence_edge_in_hse06_ev": 2.05, "below_conduction_edge_in_hse06_ev": 3.54}, {"from_charge": "−1", "to_charge": "0", "above_valence_edge_in_hse06_ev": 0.9, "below_conduction_edge_in_hse06_ev": 4.69}], "u_by_charge_in_hse06_ev": {"0": -1.13}, "gained_by_the_glass_itself_in_hse06_ev": 0.02, "states_in_hse06": [{"charge": "+1", "unpaired_electrons": 0, "lowest_of_the_charges_tried_at_fermi_levels": "below 4.21 eV", "formation_energy_in_r2scan_ev": 4.91, "correction_included_in_hse06_ev": -0.1, "bonds_of_the_added_C": "O at 1.27, O at 1.28, O at 1.30 Å", "unpaired_electrons_tried_in_either_method": [0], "starts": {"HSE06": 1, "r²SCAN": 8}, "largest_force_ev_per_angstrom": 0.011, "relaxed_positions_of_atoms_that_moved_over_0.15_angstrom": {"O1": [7.65, 2.89, 3.15], "O2": [3.3, 0.91, 7.22], "O3": [-0.42, 3.08, 2.91], "O4": [5.86, 5.81, 7.61], "O6": [10.76, 7.26, -0.76], "O7": [2.29, 3.04, 3.48], "O8": [5.84, 0.64, 4.36], "O9": [1.22, 5.77, 4.42], "O14": [2.5, 4.17, 0.93], "O15": [4.09, 6.11, 4.08], "O16": [9.33, 2.75, 5.56], "O17": [0.96, 0.88, 2.29], "O19": [3.31, 9.07, 10.66], "O20": [5.02, 3.56, 3.87], "O24": [2.35, 9.39, 2.69], "O25": [9.1, 7.5, 5.7], "O28": [3.67, 3.32, 6.2], "O36": [2.53, 6.7, 1.65], "O37": [7.43, 8.43, 3.75], "O38": [5.48, 8.9, 1.66], "O40": [0.89, 9.82, 8.07], "O41": [2.87, 3.67, 8.96], "O45": [3.22, 1.2, 4.4], "O52": [3.43, 6.0, 6.9], "O54": [4.91, 8.68, 4.48], "O55": [0.0, 8.02, 3.15], "O60": [1.32, 2.05, 5.17], "O61": [6.29, 3.28, 6.32], "O62": [6.67, 5.77, 4.84], "Sc65": [6.63, 9.71, 5.22], "Sc66": [2.23, 2.74, 7.35], "Sc67": [1.66, 8.27, 9.35], "Sc70": [4.22, 7.74, 6.2], "Sc72": [2.24, 10.63, 0.9], "Sc75": [1.94, 7.4, 3.45], "Sc78": [4.58, -0.07, 8.48], "Sc79": [3.95, 4.66, 2.41], "Sc80": [9.05, 7.02, 3.82], "Sc81": [7.56, 8.64, 1.72], "Sc82": [3.38, 2.73, 10.63], "Sc84": [4.92, 1.78, 5.89], "Sc85": [4.05, 7.51, 0.51], "Sc86": [4.2, 10.05, 3.16], "Sc96": [4.79, 4.78, 5.52], "Sc98": [5.3, 10.46, 0.17], "Sc99": [1.99, 9.87, 6.42], "Sc104": [0.15, 10.01, 3.18], "C105": [2.3, 2.08, 4.32]}}, {"charge": "0", "unpaired_electrons": 1, "carriers": "on or beside the defect", "formation_energy_in_r2scan_ev": 8.73, "bonds_of_the_added_C": "O at 1.35, O at 1.36, O at 1.40 Å", "atoms_with_most_spin": [{"atom": "C105", "spin": 0.63}, {"atom": "O7", "spin": 0.11, "from_the_added_atom_angstrom": 1.4, "bonds": "C at 1.35, Sc at 2.23, Sc at 2.44, Sc at 2.47 Å"}], "other_minima": [{"uncorrected_energy_over_this_in_hse06_ev": 0.27, "unpaired_electrons": 1}], "unpaired_electrons_tried_in_either_method": [1], "starts": {"HSE06": 2, "r²SCAN": 16}, "largest_force_ev_per_angstrom": 0.029, "relaxed_positions_of_atoms_that_moved_over_0.15_angstrom": {"O1": [7.58, 2.89, 3.16], "O7": [2.14, 3.52, 3.6], "O14": [2.41, 4.07, 0.8], "O16": [9.21, 2.75, 5.61], "O17": [1.24, 0.81, 2.37], "O20": [4.95, 3.62, 3.71], "O28": [3.26, 3.08, 5.59], "O45": [3.53, 0.07, 5.1], "O60": [1.26, 2.18, 5.2], "Sc69": [0.22, 4.04, 4.6], "Sc84": [4.8, 1.47, 5.88], "Sc93": [1.04, 2.71, 1.55], "C105": [2.39, 2.63, 4.59]}}, {"charge": "−1", "unpaired_electrons": 0, "carriers": "on or beside the defect", "lowest_of_the_charges_tried_at_fermi_levels": "above 4.21 eV", "formation_energy_in_r2scan_ev": 11.62, "correction_included_in_hse06_ev": 0.23, "bonds_of_the_added_C": "O at 1.30, O at 1.31 Å", "unpaired_electrons_tried_in_either_method": [0, 2], "starts": {"HSE06": 1, "r²SCAN": 26}, "largest_force_ev_per_angstrom": 0.024, "relaxed_positions_of_atoms_that_moved_over_0.15_angstrom": {"O1": [7.69, 2.89, 3.11], "O2": [2.8, 1.0, 8.05], "O3": [-0.38, 3.1, 2.89], "O4": [5.84, 5.66, 7.52], "O5": [9.24, 5.01, 4.06], "O6": [10.77, 7.28, -0.79], "O7": [2.34, 3.13, 3.5], "O9": [1.22, 5.79, 4.39], "O10": [5.9, 0.71, 7.39], "O11": [0.11, 1.84, 7.89], "O12": [7.01, 1.08, 1.19], "O14": [2.54, 4.22, 0.95], "O15": [4.12, 5.94, 4.02], "O16": [9.39, 2.8, 5.49], "O17": [0.88, 0.9, 2.29], "O18": [4.32, 0.57, 2.1], "O19": [3.3, 9.09, 10.74], "O20": [5.09, 3.42, 4.01], "O24": [2.19, 9.49, 2.84], "O25": [9.0, 7.53, 5.67], "O26": [5.22, 6.66, 9.99], "O28": [3.85, 3.31, 6.49], "O30": [2.21, 8.09, 5.42], "O31": [6.12, 8.29, 6.68], "O36": [2.44, 6.89, 1.57], "O37": [7.42, 8.42, 3.67], "O38": [5.62, 8.71, 1.41], "O39": [5.16, 5.99, 1.55], "O40": [0.75, 9.74, 8.09], "O41": [2.77, 3.81, 9.06], "O43": [3.29, 8.87, 7.84], "O45": [3.87, -0.13, 5.89], "O46": [8.23, 10.35, 6.37], "O48": [0.99, 4.34, 6.6], "O52": [3.46, 6.13, 6.84], "O53": [5.02, 3.18, 1.27], "O54": [4.91, 8.55, 4.28], "O55": [-0.09, 8.04, 3.15], "O56": [0.44, 7.22, 7.76], "O60": [1.54, 2.03, 5.18], "O61": [6.45, 3.24, 6.31], "O62": [6.69, 5.76, 4.79], "Sc65": [6.65, 9.62, 5.1], "Sc66": [2.23, 2.8, 7.45], "Sc67": [1.7, 8.3, 9.31], "Sc70": [4.1, 8.0, 6.16], "Sc72": [2.23, 10.64, 0.99], "Sc74": [7.74, 3.82, 4.9], "Sc75": [1.84, 7.44, 3.41], "Sc78": [4.46, -0.01, 8.57], "Sc79": [3.98, 4.5, 2.49], "Sc80": [8.99, 6.99, 3.82], "Sc81": [7.6, 8.57, 1.64], "Sc82": [3.4, 2.75, 10.62], "Sc84": [5.02, 1.77, 5.89], "Sc85": [4.07, 7.5, 0.48], "Sc86": [3.91, 10.21, 3.63], "Sc87": [5.76, 6.93, 3.3], "Sc88": [9.81, 0.84, 5.7], "Sc89": [6.82, 4.03, 8.19], "Sc90": [5.86, 2.02, 2.79], "Sc91": [9.05, 1.27, 2.07], "Sc92": [9.66, 8.8, 7.05], "Sc96": [4.84, 4.81, 5.59], "Sc98": [5.26, 10.43, 0.29], "Sc99": [1.95, 10.03, 6.48], "Sc100": [6.25, 2.37, 10.84], "Sc102": [7.41, 6.62, 6.49], "C105": [2.52, 2.12, 4.32]}}]}